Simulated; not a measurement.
{"fragment": "Al(CH3)3", "formula": "AlC3H9", "face": "Ru(0001)", "about": "Part of a network of reactions for the thermal atomic layer deposition of Ru on itself. The slab was cut from the crystal at rev-vdW-DF2's lattice (a = 2.711, c = 4.276 Å), and is 6.4 Å thick, with its lowest 50% of atoms held. In rev-vdW-DF2's tests of this slab with Cl, CO and an adatom, a finer k-mesh than the energies' moved an energy of adsorption by up to 0.01 eV (0.5%), a wider cell (where the site was the same) by 0.01 eV (0.6%), and more held layers by 0.07 eV (3.3%), where the percentages are of those energies' mean size.", "method": "Plane-wave PAW DFT. rev-vdW-DF2 made the structures and vibrations, from starts that learned potentials proposed, and r²SCAN+rVV10, optB88-vdW and RPBE are single points on those structures. optB88-vdW is close kin to rev-vdW-DF2, so their agreement shows little, and RPBE has no dispersion, so it binds large fragments too weakly. A star marks what is adsorbed. Each fragment is alone in its cell on a clean face, where a film that grows is crowded and rough. Energies are electronic, with no zero-point energy unless they say so. The slab is Ru64, with its lowest 32 atoms held, in a cell of 1.02 nm² by 25 Å, with a dipole correction. Its k-mesh is 2×2 shifted for structures and 3×3 shifted for energies, which are extrapolated from a Gaussian smearing of 0.2 eV. Each energy had a search for lower electronic states. rev-vdW-DF2's also tested for a magnet, and the other methods have spin only where it found one. Free molecules and solids were relaxed in rev-vdW-DF2 too, in cells and meshes of their own, and each method has one cutoff for them and the slab. Atoms count as bonded within 1.22 times the sum of their covalent radii plus 0.1 Å, and hollows of different stacking aren't told apart. Wavenumbers are with the slab held still, so by the reduced mass the stretch of a bond to one of its atoms is too low, by up to about half where that atom is much the lighter.", "search": "The learned potential PET-MAD relaxed 112 starts, which were made by bringing the free molecule down onto the face, and as that could put its centre on the slab, 48 more that were docked. It then tried 64 changes to the lowest. Another learned potential relaxed 144 more starts. DFT relaxed 5 of the proposed structures.", "known_errors": ["Against 9 binding energies of H, O and small molecules on Ru, Rh and Ir, derived from measurements, the mean absolute error was 0.33 eV (29% of the mean size) in rev-vdW-DF2, 0.49 (43%) in r²SCAN+rVV10, 0.33 (29%) in optB88-vdW and 0.29 (25%) in RPBE. In rev-vdW-DF2, all of them were too strong. RPBE's error is mostly that of NH₃ and two alkanes, which it binds too weakly or not at all. In rev-vdW-DF2, 7 differences between them of over 0.2 eV (0.61 on average) were 25% off, and 100% had the right sign. So rev-vdW-DF2 missed our pass mark (0.2 eV and 25%, with differences under 50% off and 85% right in sign). Trends between faces are barely tested. No measured case had a halogen, a precursor or a large ligand, or was on Mo or a compound.", "In all 26 whole reactions that were checked against tabulated enthalpies (of metal halides, carbonyls and RuO₄), all four methods put the way from the gaseous precursor to the film too far uphill, by a mean 1.6 to 1.9 eV a molecule (47% to 57% of the mean size). Their spread doesn't show this error, and how it's shared among the steps is unknown.", "A random 75 early fragments were searched again, about three times as hard and from another seed. In rev-vdW-DF2 that found a state over 0.1 eV lower (3% of a mean formation energy) in 6 of them, by at most 0.8 eV. The larger ones among them had had about 50 to 65 starts on PET-MAD, where later ones have 112."], "adsorption_energy_eV": {"reaction": "Al(CH3)3(g) → Al(CH3)3*", "rev-vdW-DF2": -1.86, "r²SCAN+rVV10": -2.34, "optB88-vdW": -1.74, "RPBE": -0.36, "range": "1.98 eV, 126% of their mean size (0.60 eV without RPBE)", "signs": "agree"}, "formation_energy_eV": {"reaction": "Al(solid) + 3 CH4(g) → Al(CH3)3* + 1.5 H2(g)", "rev-vdW-DF2": 0.15, "r²SCAN+rVV10": -0.16, "optB88-vdW": 0.09, "RPBE": 1.75, "range": "1.91 eV, 355% of their mean size (0.31 eV without RPBE)", "signs": "differ"}, "desorption": {"about": "Whole, by detailed balance with an ideal gas, assuming that every collision sticks with no barrier, on 15 sites a nm². It may react sooner. The adsorbate's atoms vibrate harmonically on a rigid slab, with imaginary modes and those under 50 cm⁻¹ raised to that, which understates the entropy of what is loosely bound.", "°C": [200, 300, 400], "rev-vdW-DF2_zero_point_change_on_adsorbing_eV": -0.03, "free_energy_of_adsorption_at_10_Pa_eV": {"rev-vdW-DF2": [-0.49, -0.2, 0.08], "r²SCAN+rVV10": [-0.96, -0.68, -0.39], "optB88-vdW": [-0.36, -0.08, 0.21]}, "log10_rate_constant_per_s": {"rev-vdW-DF2": [-1.2, 2.2, 4.5], "r²SCAN+rVV10": [-6.3, -2.0, 1.0], "optB88-vdW": [0.1, 3.3, 5.5], "range": [6.4, 5.3, 4.5]}, "unbound_at_this_structure_or_too_weakly_bound_for_a_rate_in": ["RPBE"]}, "in_rev-vdW-DF2": {"bonded": "Al to 3 Ru; C to 1 Ru (×3)", "bonds_to_the_slab_Å": {"Al1–Ru(s)": [2.53, 2.53, 2.53], "C2–Ru(s)": [2.49], "C6–Ru(s)": [2.49], "C10–Ru(s)": [2.5]}, "own_bonds_Å": {"Al1–C2": 2.03, "Al1–C6": 2.03, "Al1–C10": 2.03}, "bader_charge_e": 0.36, "bader_charges_e": {"Al1": 2.23, "C2": -0.7, "C6": -0.7, "C10": -0.7}, "work_function_eV": {"clean": 5.3, "with_it": 4.33}, "d_band_centre_of_the_bonded_atoms_when_clean_eV": -1.46, "largest_move_of_a_slab_atom_Å": 0.11, "wavenumbers_cm-1": "84 93 95 163 167 190 192 194 204 229 231 239 335 337 452 543 546 587 634 670 671 1152 1152 1169 1324 1341 1342 1357 1358 1368 2746 2754 2760 2926 2927 2929 3000 3004 3005", "poses_and_their_eV_above_it_on_the_structures_mesh": [["Al to 3 Ru; C to 1 Ru (×3)", 0.0], ["Al to 3 Ru; C to 1 Ru", 0.03], ["Al to 3 Ru; C to 1 Ru (×3)", 0.05]], "structure_Å": "Al1 0.00 0.00 2.00; C2 0.00 1.96 2.55; H3 0.00 2.93 2.00; H4 -0.91 2.01 3.17; H5 0.91 2.01 3.17; C6 1.70 -0.97 2.55; H7 2.20 -0.21 3.17; H8 2.53 -1.46 1.99; H9 1.29 -1.79 3.17; C10 -1.69 -0.98 2.56; H11 -2.52 -1.47 2.00; H12 -1.28 -1.79 3.18; H13 -2.20 -0.22 3.17; Ru(s) -1.43 -0.83 0.07; Ru(s) 0.00 1.65 0.07; Ru(s) 1.42 -0.82 0.07"}, "doubts": ["Some of these results are doubtful; see the notes after them."], "notes_on_the_results": {"doubts": ["In DFT 2 of its 5 starts didn't stay whole, and the lowest of those became Al(CH3)* + 2 CH3*, so this minimum may be a high and short-lived one, whose energy is no guide to how strongly the face binds it."]}, "run_times": ["a search for a fragment's poses with the learned potential PET-MAD (77 atoms): 966 s on 16 vCPUs (Intel Xeon).", "relaxations with a learned potential, and not DFT (77 atoms): 32 s on one shared H100.", "rev-vdW-DF2 relaxation of a slab, 6 runs (64 to 77 atoms): 29 to 406 s each on 16 vCPUs (AMD EPYC, Intel Xeon).", "rev-vdW-DF2 single point on a slab, with a search for lower electronic states, 4 runs (64 to 77 atoms): 18 to 573 s each on 16 vCPUs (AMD EPYC, Intel Xeon).", "r²SCAN+rVV10 single point on a slab, with a search for lower electronic states, 2 runs (64 to 77 atoms): 115 to 153 s each on 16 vCPUs (AMD EPYC).", "optB88-vdW single point on a slab, with a search for lower electronic states, 2 runs (64 to 77 atoms): 35 to 104 s each on 16 vCPUs (AMD EPYC, Intel Xeon).", "RPBE single point on a slab, with a search for lower electronic states, 2 runs (64 to 77 atoms): 31 to 49 s each on 16 vCPUs (AMD EPYC).", "rev-vdW-DF2 force constants of an adsorbate by finite differences in the DFT code, 3 runs (77 atoms): 407 to 1,228 s each on 16 vCPUs (AMD EPYC, Intel Xeon)."]}